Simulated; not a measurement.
{"formula": "K7Au3O2", "space_group": "I4/mmm", "property": "band gap", "method": {"name": "HSE06, without phonons or spin–orbit coupling, but for the values that name the coupling", "program": "dft", "known_error": "In our tests on 150 semiconductors to which it gave 1 to 4 eV, HSE06 missed the measured gap by 0.3 eV on average, and was up to about 1 eV too narrow in ionic ones."}, "notes": ["The change that spin–orbit coupling makes to the gap is from HSE06 made self-consistent with it.", "In our tests on 16 gaps under 4 eV, HSE06 with the coupling was 0.2 eV narrower than measured on average, and it can be 1 eV narrower in an ionic crystal.", "Coordinates of k are in the reciprocal axes of the conventional cell."], "structure": {"cell": {"a": 5.206, "c": 26.948}, "sites": [["K", "2a", 0, 0, 0], ["K", "4e", 0, 0, 0.1922], ["K", "8g", 0, 0.5, 0.0957], ["Au", "2b", 0, 0, 0.5], ["Au", "4e", 0, 0, 0.317], ["O", "4e", 0, 0, 0.0978]], "relaxed_in": "r²SCAN", "starting_structure": "a calculated one from the Alexandria database"}, "values": {"band_gap_eV": 1.57, "gap_type": "indirect", "valence_top_at": "zone-boundary point k = (0, 0, 1)", "conduction_bottom_at": "zone-boundary point k = (0.5, 0, 0.5)", "least_direct_gap_eV": 1.64, "least_direct_gap_at": "zone-boundary point k = (0.5, 0, 0.5)", "band_gap_with_spin_orbit_eV": 1.51, "least_direct_gap_with_spin_orbit_eV": 1.59}, "ground_state": {"method": "r²SCAN", "program": "dft", "energy_above_hull_meV_per_atom": 20, "band_gap_eV": 0.82, "band_gap_with_spin_orbit_eV": 0.76, "magnetic_order": "none"}, "run_times": {"this_property": ["HSE06 single point with band energies, 2 runs (12 atoms): 18 s (49 k-points, bands at 4 k-points) and 28 s (25 k-points, bands at 2 k-points) on 16 vCPUs.", "HSE06+SOC single point with band energies (12 atoms, 25 k-points, bands at 2 k-points): 90 s on 32 vCPUs (Intel Xeon).", "Together these used 60 vCPU-minutes."]}}